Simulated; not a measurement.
{"material": "amorphous In₆₁Hf₂₈W₁₁ oxide", "family": "amorphous oxide semiconductors", "design": {"base": "In", "second": "W", "second_percent": 11, "third": "Hf", "third_percent": 28, "fourth": null, "fourth_percent": 0}, "nominal_atomic_percent": {"Hf": 9.98, "In": 21.75, "O": 64.35, "W": 3.92}, "method": "One cell of this glass, which learned potentials quenched from the melt and DFT then relaxed. One cell's values scatter about the glass's. Springs kept the hot anions from pairing. So fast a quench leaves more disorder than a real glass has, and the composition may really crystallise or unmix. VASP then calculated the cells in r²SCAN+rVV10 at one k-point, without spin. A cell counts as relaxed if no force is over 0.15 eV/Å. A learned potential proposes how the ions follow a strain or a field, and directions in which it slides are pinned. That can leave one cell's modulus a fifth too high. The moduli are Voigt's averages, an upper bound. Neighbours are counted within 1.32 times the cation's usual distance to its three nearest anions, and their means are over the cations. The mean bond length averages each kind of bond's median. The formation energy is from the elements' crystals and molecules, whose runs had their own cutoff and k-meshes, with no correction. The electrons' responses are plain r²SCAN's. The spectrum is of independent electrons on a finer mesh, with the empty bands raised by HSE06's shift. Tauc's line is fitted where α is 30,000 to 200,000 per cm, and no gap is given where it ends well below the cells' lowest transitions. The index is at 633 nm, from ε∞ in a finite field, with that spectrum's dispersion.", "check_against_measurements": {"summary": "Against measurements on dense films and bulk glasses of oxides and oxynitrides, this method's mean error, and its root-mean-square error in a change, were: density 1% low and 5% (45 cases); Young's modulus 18% low and 21% (29 cases); index 1% high and 3% (34 cases); dielectric constant κ 3% low and 37% (76 cases); Tauc gap 13% low and 23% (31 cases, and 1 with no value). Over amorphous materials of all sorts, they were 1% high and 2% for 50 bond lengths, and 1% high and 13% for 53 coordination numbers. No formation energy or thermal conductivity was compared.", "properties": {"density": {"bar": "met", "least_change_taken_as_resolved": "12%"}, "Young's modulus": {"bar": "missed, with an error in a change of 21% (23% among films), against a bar of 11% and 64% for predicting no change", "least_change_taken_as_resolved": "26%"}, "refractive index": {"bar": "missed, with an error in a change of 4.1% among films, against a bar of 3.5% and 19% for predicting no change", "least_change_taken_as_resolved": "7%"}, "dielectric constant κ": {"bar": "missed, with an error in a change of 37% (45% among films), against a bar of 15% and 90% for predicting no change", "least_change_taken_as_resolved": "57%"}, "mean bond length": {"bar": "missed, with an error in a change of 2.7% among films, against a bar of 2% and 22% for predicting no change", "least_change_taken_as_resolved": "4%"}, "mean coordination number": {"bar": "missed, with an error in a change of 13% (15% among films), against a bar of 10% and 69% for predicting no change", "least_change_taken_as_resolved": "17%"}}}, "atoms_in_the_cell": {"Hf": 10, "In": 22, "O": 65, "W": 4}, "density_g_per_cm3": 7.594, "youngs_modulus_gpa": 110.914, "mean_coordination": 5.806, "mean_bond_length_angstrom": 2.108, "formation_energy_ev_per_atom": -2.427, "static_dielectric_constant": 17.734, "refractive_index": 2.087, "tauc_gap_ev": 3.549, "bulk_modulus_gpa": 114.421, "shear_modulus_gpa": 41.434, "electronic_dielectric_constant": 4.17, "hse06_gap_between_levels_at_gamma_ev": 3.434, "failures": [], "structure_from_the_learned_potential": {"cubic_cell_side_angstrom": 11.019, "positions_angstrom": {"Hf": [[8.807, 5.548, 10.777], [5.505, 3.431, 0.3], [10.375, 9.368, 9.666], [5.069, 8.976, 3.053], [8.164, 9.633, 4.088], [1.49, 0.669, 7.798], [8.237, 7.599, 7.958], [2.759, 4.532, 2.064], [1.176, 1.941, 4.867], [9.102, 1.407, 9.961]], "In": [[1.216, 6.822, 10.531], [6.477, 0.414, 1.176], [5.862, 4.973, 7.882], [5.609, 0.523, 5.459], [2.692, 8.422, 7.999], [1.294, 5.197, 7.107], [3.79, 3.692, 5.179], [8.335, 5.958, 5.112], [1.379, 2.161, 0.045], [8.73, 8.787, 1.085], [2.603, 10.143, 5.033], [9.175, 0.257, 6.821], [3.229, 3.848, 9.146], [4.404, 6.656, 0.085], [3.616, 10.219, 10.635], [10.903, 8.409, 6.073], [2.161, 6.911, 4.194], [7.436, 2.776, 4.366], [3.434, 0.988, 2.404], [6.636, 5.847, 2.232], [9.716, 1.137, 2.29], [0.771, 9.46, 2.459]], "O": [[8.902, 10.451, 10.818], [9.695, 10.095, 2.591], [7.738, 0.829, 5.342], [8.94, 7.721, 9.883], [9.384, 4.51, 1.785], [5.213, 0.721, 7.46], [0.051, 1.141, 6.302], [10.405, 4.659, 7.676], [7.763, 1.52, 2.656], [1.394, 0.204, 3.565], [10.42, 1.635, 0.457], [0.11, 8.693, 0.607], [1.689, 7.046, 6.287], [6.868, 3.029, 8.28], [9.633, 9.897, 5.349], [2.082, 5.559, 8.956], [7.978, 5.539, 8.736], [8.168, 3.982, 6.258], [5.399, 7.484, 1.717], [5.127, 7.379, 4.616], [7.109, 4.576, 0.538], [2.621, 1.111, 6.071], [7.2, 1.805, 10.729], [4.797, 2.417, 9.616], [5.132, 1.948, 1.609], [0.806, 8.154, 8.965], [5.475, 2.537, 4.978], [2.225, 0.384, 0.778], [1.611, 3.738, 5.693], [4.293, 10.915, 3.977], [9.081, 3.539, 9.886], [4.786, 4.808, 1.636], [2.725, 10.494, 8.803], [2.777, 2.69, 3.486], [10.508, 2.528, 3.663], [3.006, 8.696, 3.373], [1.019, 5.614, 2.842], [6.237, 9.561, 4.821], [2.579, 6.24, 0.948], [4.571, 10.222, 1.494], [0.51, 8.187, 4.064], [4.981, 5.087, 9.835], [10.107, 5.014, 4.44], [3.45, 8.185, 10.076], [8.147, 7.727, 4.007], [7.756, 0.478, 8.506], [10.836, 0.231, 9.063], [9.456, 9.284, 7.859], [7.065, 9.703, 2.229], [1.741, 2.325, 8.976], [3.407, 5.31, 3.911], [10.705, 5.582, 10.808], [8.217, 6.859, 1.248], [5.577, 10.937, 10.091], [4.081, 9.295, 6.373], [4.478, 7.107, 7.51], [9.495, 6.962, 6.579], [4.061, 4.208, 7.184], [9.428, 2.113, 7.941], [1.386, 9.731, 6.698], [7.175, 4.779, 3.857], [6.767, 6.455, 6.628], [0.974, 3.439, 1.729], [3.115, 3.427, 0.283], [6.789, 8.866, 7.287]], "W": [[8.87, 3.842, 7.974], [5.45, 8.032, 6.278], [6.099, 1.253, 8.888], [10.704, 4.333, 2.887]]}}, "structure_relaxed_by_dft": {"cubic_cell_side_angstrom": 10.999, "positions_angstrom": {"Hf": [[8.802, 5.542, 10.776], [5.499, 3.41, 0.294], [10.341, 9.347, 9.676], [5.059, 8.957, 3.028], [8.143, 9.692, 4.112], [1.481, 0.664, 7.782], [8.219, 7.595, 7.954], [2.766, 4.521, 2.07], [1.17, 1.957, 4.862], [9.082, 1.427, 9.949]], "In": [[1.239, 6.825, 10.509], [6.49, 0.402, 1.161], [5.824, 4.999, 7.872], [5.563, 0.532, 5.446], [2.693, 8.378, 7.972], [1.253, 5.202, 7.093], [3.791, 3.679, 5.173], [8.331, 5.969, 5.092], [1.374, 2.153, 0.042], [8.705, 8.771, 1.125], [2.574, 10.122, 5.017], [9.156, 0.252, 6.839], [3.215, 3.841, 9.13], [4.413, 6.653, 0.065], [3.606, 10.197, 10.607], [10.884, 8.389, 6.066], [2.177, 6.901, 4.191], [7.448, 2.757, 4.35], [3.426, 0.995, 2.386], [6.611, 5.827, 2.238], [9.754, 1.121, 2.304], [0.792, 9.433, 2.45]], "O": [[8.863, 10.441, 10.831], [9.685, 10.062, 2.619], [7.715, 0.776, 5.319], [8.887, 7.71, 9.891], [9.365, 4.502, 1.76], [5.198, 0.705, 7.446], [0.048, 1.148, 6.289], [10.37, 4.641, 7.68], [7.786, 1.49, 2.655], [1.364, 0.22, 3.553], [10.405, 1.618, 0.452], [0.106, 8.683, 0.607], [1.698, 7.044, 6.288], [6.854, 3.024, 8.264], [9.633, 9.891, 5.356], [2.093, 5.57, 8.924], [7.948, 5.539, 8.717], [8.173, 3.945, 6.218], [5.404, 7.477, 1.691], [5.148, 7.344, 4.564], [7.087, 4.589, 0.519], [2.629, 1.123, 6.059], [7.166, 1.818, 10.701], [4.767, 2.385, 9.604], [5.142, 1.935, 1.616], [0.796, 8.155, 8.946], [5.48, 2.533, 4.942], [2.199, 0.364, 0.773], [1.598, 3.756, 5.666], [4.269, 10.887, 3.954], [9.052, 3.537, 9.882], [4.787, 4.78, 1.645], [2.735, 10.473, 8.771], [2.769, 2.69, 3.481], [10.475, 2.55, 3.681], [2.991, 8.683, 3.321], [1.042, 5.609, 2.835], [6.183, 9.542, 4.826], [2.598, 6.214, 0.937], [4.561, 10.202, 1.474], [0.526, 8.177, 4.067], [4.968, 5.062, 9.82], [10.103, 5.057, 4.425], [3.42, 8.164, 10.057], [8.12, 7.77, 4.046], [7.745, 0.467, 8.51], [10.805, 0.224, 9.046], [9.431, 9.259, 7.863], [7.038, 9.692, 2.254], [1.722, 2.33, 8.95], [3.422, 5.299, 3.911], [10.703, 5.584, 10.761], [8.219, 6.838, 1.285], [5.585, 10.885, 10.072], [4.043, 9.224, 6.342], [4.499, 7.097, 7.497], [9.489, 6.939, 6.589], [4.065, 4.167, 7.175], [9.406, 2.114, 7.942], [1.371, 9.726, 6.692], [7.183, 4.76, 3.852], [6.756, 6.449, 6.596], [0.968, 3.431, 1.729], [3.122, 3.397, 0.293], [6.799, 8.867, 7.246]], "W": [[8.815, 3.837, 7.96], [5.472, 8.022, 6.224], [6.083, 1.243, 8.877], [10.688, 4.343, 2.876]]}}, "run_times": ["melt and quench on the learned potential PET-MAD-S 1.6 (with VASP's single points, to correct its pressure), 6 runs (101 atoms): 2,934 to 4,639 s each on 16 vCPUs (AMD EPYC, Intel Xeon).", "r²SCAN+rVV10 relaxation in VASP, 6 runs (101 atoms): 403 to 5,410 s each on 16 vCPUs (AMD EPYC, Intel Xeon).", "r²SCAN response to a field in VASP, 4 runs (101 atoms): 1,855 to 3,343 s each on 16 vCPUs (AMD EPYC, Intel Xeon).", "r²SCAN+rVV10 force constants in VASP, 4 runs (101 atoms): 1,004 to 1,304 s each on 16 vCPUs (AMD EPYC).", "r²SCAN+rVV10 elastic constants in VASP, 6 runs (101 atoms): 1,578 to 2,633 s each on 16 vCPUs (AMD EPYC, Intel Xeon).", "HSE06 levels in VASP, 4 runs (101 atoms): 278 to 521 s each on 16 vCPUs (AMD EPYC, Intel Xeon).", "r²SCAN optical spectrum in VASP, 4 runs (101 atoms): 1,489 to 2,108 s each on 16 vCPUs (AMD EPYC)."]}